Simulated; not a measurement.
{"formula": "Y2Cr2C3", "space_group": "C2/m", "property": "altermagnetism and spin splitting", "method": {"name": "r²SCAN", "program": "dft", "known_error": "Its classing of a given order agreed with a second analysis for all 137 antiferromagnets in our tests, so it is as sure as the calculated order and structure."}, "notes": ["The remaining notes are on the crystal's structure and ground state.", "A crystal with this formula and space group has been made, but this one began from another, predicted structure, and needn't have the same arrangement of atoms.", "r²SCAN puts the magnetic metals Cr, Fe and Co too low in energy beside many of their compounds, so one that has been made can seem unstable, most of all where that element is among its competing phases.", "r²SCAN can give a metal moments that are too large, or that the real one lacks, and can choose the wrong order."], "caution": "The crystal's structure or ground state is in some doubt; see the notes after the results.", "structure": {"cell": {"a": 11.352, "b": 3.356, "c": 5.562, "beta": 113.81}, "sites": [["Y", "4i", 0.3942, 0, 0.1718], ["Cr", "4i", 0.1623, 0, 0.325], ["C", "2a", 0, 0, 0], ["C", "4i", 0.2477, 0, 0.7123]], "relaxed_in": "r²SCAN", "starting_structure": "a guess, made by putting other elements into a structure that a learned potential had relaxed, and scaling its cell"}, "values": {"is_altermagnet": false, "largest_spin_moment_within_a_sphere_μB": 1.6}, "ground_state": {"method": "r²SCAN", "program": "dft", "energy_above_hull_meV_per_atom": 27, "magnetic_order": "antiferromagnetic"}, "notes_on_the_results": {"notes": ["In the calculated order, spins are parallel out to 3.36 Å, and opposed in all of the Cr–Cr pairs at 3.99 Å and in none at 4.81 Å. The real crystal's pattern can be another.", "It isn't an altermagnet, since a translation takes one spin's atoms to the other's, which makes the two spins' bands the same at every k-point.", "The remaining notes are on the crystal's structure and ground state.", "The crystal lies 27 meV per atom above another structure of this formula, one from the Materials Project in space group C2/m too but with its atoms arranged differently.", "The search for the ground state also went on from the structure and moments of another calculation of this crystal, which had ended lower than its usual starts, and whose times aren't counted here. That calculation began from its own structure, in space group C2/m, which may have been a measured one."]}}